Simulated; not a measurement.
{"material": "amorphous SiO₂/largely crystalline HfO₂ with an oxide layer of 75% Y and 25% Mg", "family": "dipole layers between amorphous silica and largely crystalline hafnia", "design": {"dopant": "Mg", "codopant": "Y", "share": 75}, "added_cations_1e14_per_cm2": {"Mg": 1.81, "Y": 5.44}, "method": "Learned potentials made this structure. NEP89 quenched the two films, and PET-MAD relaxed them, and then, with every mass set to 25 u, melted the middle of the stack at 5000 K, held it at 3200 K for 4.5 ps, cooled it to 1400 K in 9 ps and then to 100 K, and relaxed it. r²SCAN at 500 eV (PAW, Γ point, dipole correction) then relaxed it for up to 12 steps, towards 0.12 eV/Å. Atoms tagged 0 stayed where the potentials put them, and those tagged 2 moved as one body. The undoped stacks' and crystalline oxides' values were calculated beforehand in the DFT code, with the same PAW files. A threshold shift is the vacuum step of a blank, which is the same stack with a layer of HfO₂, less this stack's.", "check_against_measurements": "This method missed its check: for six elements, differences between mean shifts were 0.32 V off, where 0.25 was allowed and predicting no change gives 0.44. That supports a large change's direction, and not its size. The other quantities are unchecked. Measured with Y alone, in other stacks: −0.14 V for 0.1 nm of its oxide, and −0.22 V for 0.7 nm (Zheng et al., IEEE Transactions on Electron Devices, 2022).", "limits": "There is no silicon channel, gate metal or fixed charge, and the layer was put at the interface by hand. The potentials have no explicit long-range electrostatics. PET-MAD's energies favour large dipoles more than r²SCAN's do, so it probably exaggerates differences between layers. The slab's free faces can set its gap. The melt's height is fixed by an assumed volume for each oxide, which the added thickness mostly repeats.", "note": "This is one small glass. Its step scatters from glass to glass by 0.6 to 1.2 V, depending on the layer, so only the mean of many is a prediction. A state's shares are as the DFT code divides it among the atoms, and another division would give other shares.", "zero_of_the_shifts": "The blank only adds HfO₂ to HfO₂, which should shift nothing, yet its vacuum step lies 0.26 ± 0.05 V from that of the stack with no layer, for an unknown cause. So the zero of these shifts is unsure by about that much, and those from the blank were mostly more negative than the measured ones.", "threshold_shift_of_all_cells_V": {"mean": -0.417, "standard_error": 0.074, "cells": 127, "mean_from_the_stack_with_no_layer": -0.151}, "r2SCAN": {"vacuum_step_hafnia_less_silica_eV": -0.204, "slab_gap_eV": 3.53, "highest_filled_state_shares": {"O": 0.93, "Si": 0.0, "Hf": 0.06, "Y": 0.0, "Mg": 0.0}, "lowest_empty_state_shares": {"O": 0.57, "Si": 0.42, "Hf": 0.0, "Y": 0.01, "Mg": 0.0}, "threshold_shift_V": -0.823, "largest_force_left_eV_per_angstrom": 0.093, "dopants": {"Mg": {"effective_coordination_number": 4.94, "oxygen_bond_angstrom": 2.084, "share_of_its_oxygens_on_Si": 0.4, "share_of_its_oxygens_on_Hf": 0.6}, "Y": {"effective_coordination_number": 5.37, "oxygen_bond_angstrom": 2.272, "share_of_its_oxygens_on_Si": 0.4, "share_of_its_oxygens_on_Hf": 0.67}}, "Si_O_Si_bridges": 41, "oxygens_on_one_Si": 14, "O_O_bonds": 0}, "structure_from_the_learned_potentials": {"cell_angstrom": [10.5, 10.5, 29.0], "elements": "O Si O Si O O O O O O Si O Si O O O O Si O Si O O O Si O O Si O O O O Si Si Si O O Si O Si O O O O O O O Si Si Si O Si O Si Si O Si O O O O Si O Si Si O O O O O O Si O O Hf O O O O O O O Hf O O Hf O O Hf Hf Hf Hf O O O O O Hf O O O O O Hf O Hf Hf Hf O Hf O Hf Hf O O O Hf O Hf Hf O O O O Hf O O O O O O Hf O O Hf O O Hf O O Hf Hf O O O Y Y O O Mg Y Mg Y O O O Y O O O O O O Y", "tags": "1000110001011011010110111001100111110001110011100010011110000100000001001121121222111222111222112121122121211221121121122122122221122211211222111111111111111111111", "positions_angstrom": [[1.42, 3.515, 9.995], [8.499, 0.38, 6.516], [6.005, 5.307, 8.109], [9.253, 5.872, 7.051], [8.512, 3.018, 15.556], [6.441, 3.842, 13.914], [2.183, 1.842, 8.297], [8.112, 10.235, 7.96], [0.698, 2.908, 6.377], [6.592, 9.44, 10.016], [9.8, 2.844, 7.224], [9.311, 5.186, 10.591], [0.994, 2.047, 9.434], [5.594, 0.103, 7.49], [2.326, 5.845, 10.898], [8.685, 0.185, 11.356], [1.512, 9.627, 7.966], [6.965, 7.18, 11.93], [10.091, 1.973, 8.56], [9.334, 6.73, 9.981], [5.619, 3.882, 10.496], [7.318, 10.379, 5.504], [6.807, 1.245, 9.654], [1.994, 4.298, 11.31], [6.889, 8.544, 12.874], [7.854, 5.862, 6.219], [1.434, 7.113, 6.202], [10.198, 1.142, 13.356], [2.714, 8.267, 9.927], [1.994, 0.681, 5.937], [9.397, 4.352, 7.59], [1.782, 7.382, 10.942], [9.892, 1.22, 11.764], [4.441, 6.518, 15.639], [7.399, 6.212, 13.242], [6.192, 0.494, 12.24], [5.011, 2.874, 6.301], [5.503, 6.865, 6.001], [4.252, 7.87, 6.009], [8.167, 7.408, 10.867], [1.903, 8.033, 12.38], [0.688, 1.077, 10.726], [9.069, 6.907, 8.315], [4.816, 9.271, 5.293], [0.248, 7.397, 10.363], [4.373, 9.374, 13.435], [7.717, 4.814, 14.161], [2.5, 8.381, 8.357], [2.096, 2.129, 6.693], [8.59, 2.023, 6.494], [5.883, 9.794, 13.325], [5.71, 4.23, 5.72], [5.738, 3.947, 8.985], [9.663, 4.184, 11.815], [9.045, 4.327, 13.33], [7.123, 0.266, 10.935], [9.271, 2.693, 11.365], [1.685, 7.072, 7.822], [0.053, 6.23, 6.083], [9.991, 10.393, 6.21], [1.025, 9.971, 6.436], [5.602, 7.6, 16.062], [6.66, 10.376, 8.672], [6.28, 5.552, 6.508], [3.852, 8.416, 7.476], [5.303, 1.534, 5.419], [3.381, 3.003, 6.267], [5.571, 2.79, 7.846], [1.128, 8.597, 5.607], [3.244, 3.704, 12.059], [5.718, 0.02, 5.867], [2.946, 6.941, 5.516], [1.242, 0.056, 20.105], [8.422, 9.27, 18.221], [6.441, 9.241, 21.887], [4.635, 5.132, 20.102], [4.931, 7.219, 18.822], [6.439, 3.994, 21.888], [10.181, 0.082, 17.899], [8.192, 3.668, 23.699], [8.191, 8.919, 23.7], [4.689, 5.108, 22.182], [0.814, 7.954, 14.919], [4.631, 2.124, 15.847], [10.083, 1.368, 19.572], [9.94, 9.242, 21.884], [1.198, 1.226, 23.647], [8.19, 10.357, 22.174], [1.196, 6.471, 16.245], [2.972, 1.439, 19.446], [8.224, 4.03, 17.289], [9.943, 1.268, 21.692], [4.692, 1.226, 23.646], [2.937, 3.995, 21.889], [9.323, 2.747, 18.412], [2.729, 0.044, 17.879], [4.692, 10.356, 22.175], [4.654, 10.484, 19.939], [1.188, 3.666, 23.707], [2.689, 8.171, 19.16], [9.878, 8.55, 19.567], [6.44, 6.518, 21.697], [2.94, 7.772, 23.278], [8.268, 5.313, 20.103], [2.94, 2.519, 23.274], [4.845, 3.405, 17.414], [9.941, 2.522, 23.275], [6.484, 4.722, 18.058], [1.119, 9.201, 18.604], [1.186, 8.919, 23.701], [1.19, 5.106, 22.181], [9.828, 6.483, 19.428], [6.489, 10.02, 18.069], [2.943, 1.272, 21.686], [1.24, 2.515, 19.583], [3.024, 6.242, 19.481], [4.686, 3.666, 23.702], [6.423, 6.106, 19.498], [2.702, 8.451, 14.135], [9.943, 3.991, 21.888], [8.183, 1.229, 23.644], [1.11, 5.608, 20.057], [1.196, 6.478, 23.65], [1.189, 10.358, 22.173], [8.213, 0.317, 19.89], [2.945, 6.522, 21.694], [2.939, 9.246, 21.892], [9.94, 6.518, 21.697], [8.192, 6.478, 23.652], [9.774, 5.226, 17.782], [6.294, 1.074, 19.381], [6.438, 1.268, 21.688], [4.692, 8.916, 23.7], [6.441, 7.77, 23.279], [6.685, 2.262, 17.51], [0.742, 4.703, 15.548], [9.941, 7.774, 23.276], [2.322, 5.482, 17.758], [7.81, 7.397, 18.585], [6.438, 2.521, 23.272], [8.192, 5.108, 22.179], [4.69, 6.475, 23.656], [0.856, 1.928, 15.927], [4.808, 2.455, 19.332], [7.497, 7.815, 15.142], [0.978, 3.616, 17.584], [4.13, 6.497, 14.032], [4.57, 5.044, 16.231], [2.778, 1.305, 16.134], [6.647, 1.83, 15.232], [10.411, 3.152, 14.621], [4.915, 4.906, 12.527], [5.627, 6.593, 11.375], [3.111, 7.449, 16.089], [8.759, 9.147, 16.232], [0.116, 10.436, 15.315], [2.252, 10.184, 15.042], [7.914, 5.555, 15.595], [2.966, 2.674, 17.715], [6.585, 10.202, 14.721], [0.383, 7.533, 17.69], [0.702, 4.288, 12.318], [4.487, 8.996, 17.883]]}, "structure_after_r2SCAN": {"cell_angstrom": [10.5, 10.5, 29.0], "elements": "O Si O Si O O O O O O Si O Si O O O O Si O Si O O O Si O O Si O O O O Si Si Si O O Si O Si O O O O O O O Si Si Si O Si O Si Si O Si O O O O Si O Si Si O O O O O O Si O O Hf O O O O O O O Hf O O Hf O O Hf Hf Hf Hf O O O O O Hf O O O O O Hf O Hf Hf Hf O Hf O Hf Hf O O O Hf O Hf Hf O O O O Hf O O O O O O Hf O O Hf O O Hf O O Hf Hf O O O Y Y O O Mg Y Mg Y O O O Y O O O O O O Y", "tags": "1000110001011011010110111001100111110001110011100010011110000100000001001121121222111222111222112121122121211221121121122122122221122211211222111111111111111111111", "positions_angstrom": [[1.414, 3.58, 9.924], [8.499, 0.38, 6.516], [6.005, 5.307, 8.109], [9.253, 5.872, 7.051], [8.32, 3.457, 15.209], [6.299, 3.925, 13.786], [2.183, 1.842, 8.297], [8.112, 10.235, 7.96], [0.698, 2.908, 6.377], [6.557, 9.482, 10.025], [9.8, 2.844, 7.224], [9.382, 5.244, 10.441], [0.998, 2.093, 9.421], [5.594, 0.103, 7.49], [2.113, 5.909, 10.948], [8.666, 0.216, 11.297], [1.512, 9.627, 7.966], [6.833, 7.246, 11.84], [10.091, 1.973, 8.56], [9.298, 6.806, 9.953], [5.649, 3.898, 10.498], [7.318, 10.379, 5.504], [6.825, 1.276, 9.591], [1.917, 4.331, 11.293], [6.73, 8.656, 12.736], [7.854, 5.862, 6.219], [1.434, 7.113, 6.202], [10.052, 1.365, 13.257], [2.715, 8.253, 9.917], [1.994, 0.681, 5.937], [9.397, 4.352, 7.59], [1.668, 7.47, 10.902], [9.807, 1.328, 11.665], [4.266, 6.749, 15.391], [7.146, 6.281, 13.166], [6.166, 0.652, 12.165], [5.011, 2.874, 6.301], [5.503, 6.865, 6.001], [4.252, 7.87, 6.009], [8.113, 7.417, 10.85], [1.694, 8.212, 12.282], [0.669, 1.165, 10.73], [9.069, 6.907, 8.315], [4.816, 9.271, 5.293], [0.172, 7.559, 10.269], [4.192, 9.558, 13.085], [7.645, 4.806, 14.13], [2.5, 8.381, 8.357], [2.096, 2.129, 6.693], [8.59, 2.023, 6.494], [5.715, 9.915, 13.165], [5.71, 4.23, 5.72], [5.738, 3.947, 8.985], [9.568, 4.226, 11.665], [8.9, 4.541, 13.088], [7.104, 0.334, 10.899], [9.129, 2.753, 11.187], [1.685, 7.072, 7.822], [0.053, 6.23, 6.083], [9.991, 10.393, 6.21], [1.025, 9.971, 6.436], [5.429, 7.812, 15.823], [6.66, 10.376, 8.672], [6.28, 5.552, 6.508], [3.852, 8.416, 7.476], [5.303, 1.534, 5.419], [3.381, 3.003, 6.267], [5.571, 2.79, 7.846], [1.128, 8.597, 5.607], [3.196, 3.79, 12.02], [5.718, 0.02, 5.867], [2.946, 6.941, 5.516], [1.109, 0.343, 19.79], [8.302, 9.551, 17.92], [6.315, 9.542, 21.564], [4.508, 5.415, 19.772], [4.802, 7.541, 18.563], [6.312, 4.295, 21.565], [10.066, 0.358, 17.579], [8.065, 3.969, 23.376], [8.064, 9.22, 23.377], [4.562, 5.409, 21.859], [0.645, 8.263, 14.744], [4.542, 2.306, 15.636], [9.964, 1.648, 19.255], [9.813, 9.543, 21.56], [1.071, 1.527, 23.324], [8.063, 10.658, 21.85], [0.998, 6.717, 16.013], [2.856, 1.721, 19.144], [8.101, 4.368, 17.081], [9.816, 1.568, 21.369], [4.565, 1.527, 23.323], [2.811, 4.296, 21.566], [9.247, 3.025, 18.063], [2.598, 0.321, 17.58], [4.565, 10.657, 21.851], [4.522, 10.766, 19.621], [1.062, 3.967, 23.384], [2.56, 8.462, 18.859], [9.739, 8.852, 19.288], [6.314, 6.819, 21.374], [2.813, 8.073, 22.955], [8.145, 5.597, 19.755], [2.813, 2.82, 22.951], [4.737, 3.66, 17.144], [9.814, 2.822, 22.952], [6.335, 5.009, 17.785], [1.006, 9.49, 18.31], [1.059, 9.22, 23.378], [1.064, 5.407, 21.858], [9.715, 6.795, 19.132], [6.369, 10.31, 17.762], [2.816, 1.573, 21.363], [1.118, 2.784, 19.278], [2.901, 6.541, 19.181], [4.559, 3.967, 23.379], [6.285, 6.414, 19.196], [2.572, 8.696, 13.96], [9.817, 4.292, 21.565], [8.056, 1.53, 23.321], [0.982, 5.904, 19.749], [1.07, 6.779, 23.327], [1.062, 10.659, 21.85], [8.097, 0.613, 19.575], [2.818, 6.823, 21.371], [2.812, 9.547, 21.569], [9.813, 6.819, 21.374], [8.065, 6.779, 23.329], [9.716, 5.538, 17.46], [6.176, 1.347, 19.086], [6.312, 1.569, 21.365], [4.565, 9.216, 23.377], [6.314, 8.071, 22.956], [6.622, 2.555, 17.253], [0.627, 4.967, 15.236], [9.814, 8.075, 22.953], [2.183, 5.768, 17.472], [7.678, 7.677, 18.222], [6.312, 2.822, 22.949], [8.066, 5.409, 21.856], [4.564, 6.776, 23.333], [0.748, 2.198, 15.683], [4.696, 2.725, 19.047], [7.363, 7.965, 14.967], [0.869, 3.88, 17.292], [3.962, 6.74, 13.792], [4.407, 5.263, 15.946], [2.663, 1.576, 15.855], [6.524, 1.957, 15.043], [10.416, 3.383, 14.311], [4.855, 5.06, 12.457], [5.524, 6.687, 11.184], [2.944, 7.686, 15.853], [8.61, 9.439, 15.937], [0.006, 10.64, 15.133], [2.165, 10.448, 14.8], [7.78, 5.799, 15.448], [2.857, 2.963, 17.433], [6.294, 10.314, 14.608], [0.215, 7.844, 17.432], [0.596, 4.142, 12.258], [4.364, 9.294, 17.575]]}, "run_times": ["melt and quench of 2 cells with the learned potential PET-MAD, 64 runs (163 atoms): 2,088 to 6,359 s each on 4 vCPUs (AMD EPYC, Intel Xeon).", "r²SCAN relaxation, 127 runs (163 atoms): 118 to 863 s each on 16 vCPUs (AMD EPYC, Intel Xeon).", "HSE06 single point, 4 runs (163 atoms): 732 to 803 s each on 16 vCPUs (AMD EPYC, Intel Xeon)."]}